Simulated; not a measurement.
{"formula": "Sr3P14", "space_group": "P2_1/c", "property": "relaxed structure and formation energy", "method": {"name": "r²SCAN", "program": "dft", "known_error": "On compounds other than oxides and halides in our tests, it missed measured formation enthalpies by 0.06 eV per atom and volumes by 1.6% on average. Its competing phases and elements may have used any of our builds. Put on one zero, their energies agreed within 0.13 meV per atom in nine of ten, but about one magnetic run in fifty ended in another state."}, "notes": ["A learned potential took the relaxation's first steps, and DFT finished it. No distortion of lower symmetry was looked for, except any that an order of spins or orbitals brings, so the crystal may be unstable against one.", "The hull is built from a list of measured and predicted phases of these elements, in the same method. Most of those were relaxed by a learned potential and then loosely by DFT, which in a few left the potential's cell as it was.", "A label such as Sr1 counts that element's sites, in the structure's order.", "The formation energy is relative to fcc Sr (ferromagnetic in r²SCAN, unlike the real metal; the moments lower that metal by about 8 meV per Sr atom) and black P (measured enthalpies usually start from red P or else from white P, which lies higher).", "Our list of phases has no other structure of this formula, so none was compared.", "The gap in r²SCAN is typically 20 to 30% too narrow, by our tests."], "structure": {"cell": {"a": 6.386, "b": 12.804, "c": 11.782, "beta": 122.72}, "sites": [["Sr", "2a", 0, 0, 0], ["Sr", "4e", 0.1954, 0.1578, 0.3872], ["P", "4e", 0.0273, 0.1472, 0.6461], ["P", "4e", 0.2454, 0.2273, 0.1376], ["P", "4e", 0.2526, 0.0021, 0.684], ["P", "4e", 0.2792, 0.0822, 0.859], ["P", "4e", 0.3796, 0.7079, 0.7287], ["P", "4e", 0.3888, 0.6758, 0.5485], ["P", "4e", 0.4266, 0.5516, 0.8186]], "relaxed_in": "r²SCAN", "before_relaxation": {"source": "a calculated one from the Materials Project", "space_group": "P2_1/c", "cell": {"a": 6.368, "b": 12.802, "c": 11.775, "beta": 122.54}, "sites": [["Sr", "2a", 0, 0, 0], ["Sr", "4e", 0.1941, 0.1569, 0.3873], ["P", "4e", 0.0325, 0.1479, 0.6468], ["P", "4e", 0.2504, 0.2267, 0.1387], ["P", "4e", 0.2578, 0.0032, 0.6846], ["P", "4e", 0.2831, 0.083, 0.8588], ["P", "4e", 0.3756, 0.7086, 0.7287], ["P", "4e", 0.3861, 0.6768, 0.5492], ["P", "4e", 0.4221, 0.5528, 0.8184]]}}, "values": {"formation_energy_eV_per_atom": -0.57, "energy_above_hull_meV_per_atom": 3, "cohesive_energy_eV_per_atom": 3.67, "band_gap_eV": 2.1, "gap_is_direct": false, "least_direct_gap_eV": 2.12, "density_g_per_cm3": 2.85, "volume_Å3_per_atom": 23.84, "magnetic_order": "none", "dimensions_of_bonding": 3, "is_polar": false, "nearest_neighbours_Å": {"P–P": 2.15, "Sr–P": 3.16}, "neighbours": {"Sr1": "8 P at 3.17 to 3.30 Å [2 more P at 3.63 Å]", "Sr2": "9 P at 3.16 to 3.59 Å [1 more P at 3.74 Å]", "P1 and P3": "3 P at 2.16 to 2.28 Å and 1 Sr at 3.24 to 3.49 Å", "P2 and P7": "2 P at 2.16 to 2.21 Å (98 to 100° apart) and 3 Sr at 3.16 to 3.36 Å", "P4": "3 P (1 at 2.15, 1 at 2.23 and 1 at 2.28 Å) and 2 Sr at 3.20 and 3.42 Å", "P5": "3 P (1 at 2.19, 1 at 2.20 and 1 at 2.21 Å) and 2 Sr at 3.59 and 3.63 Å", "P6": "2 P at 2.15 and 2.19 Å (99° apart) and 2 Sr at 3.16 and 3.17 Å"}, "lowest_mixture_of_other_formulas": [{"formula": "SrP7", "space_group": "P2_1/c", "share_of_atoms": 0.588, "formation_energy_eV_per_atom": -0.425, "structure_is_by_analogy": true}, {"formula": "SrP3", "space_group": "C2/m", "share_of_atoms": 0.412, "formation_energy_eV_per_atom": -0.784, "structure_is_from": "the Materials Project"}], "energy_above_that_mixture_meV_per_atom": 3}, "notes_on_the_results": {"notes": ["Through its 8 P, Sr1 shares edges with 4 Sr, and corners with 4 Sr. Through its 9 P, Sr2 shares edges with 3 Sr, and corners with 4 Sr.", "The relaxed crystal is itself among the listed phases, one from the Materials Project, and the Materials Project or the COD lists a sample in its space group.", "No moments survive from a start with parallel spins.", "The band gap is indirect, from a point near k = (0.43, 0.06, −0.58) to a point near k = (0, 0, 0.33). The least direct gap lies at a point near k = (0.44, 0.08, −0.54). Here k is in the reciprocal axes of the conventional cell."]}, "run_times": {"relaxation_and_ground_state": ["The learned potential PET-MAD, first guess at the structure, which DFT may not use (34 atoms): 14 s on 4 vCPUs (AMD EPYC).", "r²SCAN single point, 2 runs (34 atoms): 13 s (12 k-points, spin-polarised) and 15 s (48 k-points) on 16 vCPUs (AMD EPYC).", "r²SCAN relaxation (34 atoms, 12 k-points, 7 steps): 12 s on 16 vCPUs (AMD EPYC).", "r²SCAN single point with band energies, 3 runs (34 atoms, 12 k-points): from 13 s (bands at 17 k-points) to 25 s (bands at 65 k-points) on 16 vCPUs (AMD EPYC), summing to 59 s.", "Together these used 27 vCPU-minutes."]}}